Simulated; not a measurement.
{"material": "amorphous GeS₂", "nominal_atomic_percent": {"Ge": 33.33, "S": 66.67}, "how_its_cells_were_made": "A learned potential (a NEP) cooled 6 melts of about 99 atoms (starting temperature 1200 K) at 0.7 K/ps, under 0.3 GPa, and another, PET-MAD, annealed them. VASP, in r²SCAN+rVV10 without spin, then relaxed each glass's atoms and volume at 0 K. The melts were cooled under a load, which was chosen to bring six trial glasses near their measured densities. So fast a quench leaves more disorder than a real glass has, and the composition may really crystallise or unmix.", "cell": "Number 2 of 6. One cell's values scatter about the glass's.", "atoms_in_the_cell": {"Ge": 33, "S": 66}, "structure": {"method": "A learned potential's quench, last relaxed in r²SCAN+rVV10 by our DFT code.", "cubic_cell_side_angstrom": 14.006, "positions_angstrom": {"Ge": [[4.45, 12.31, 12.77], [10.58, 9.42, 1.73], [10.17, 8.54, 10.13], [6.3, 5.2, 3.65], [10.52, 7.03, 13.23], [10.31, 9.24, 7.26], [6.76, 3.42, 6.43], [2.12, 4.08, 12.81], [4.34, 8.11, 3.29], [5.52, 0.14, 5.25], [0.22, 2.51, 6.05], [10.66, 11.45, 4.57], [13.94, 3.45, 3.27], [5.07, 9.57, 10.9], [13.71, 2.52, 12.17], [3.25, 6.2, 10.14], [5.18, 9.49, 0.42], [0.64, 5.86, 4.82], [6.88, 2.72, 12.67], [11.51, 1.14, 10.02], [8.21, 1.77, 9.31], [3.33, 12.43, 7.64], [3.43, 10.08, 6.05], [12.75, 0.36, 3.82], [12.89, 13.23, 11.6], [8.69, 4.55, 1.11], [5.93, 12.79, 9.78], [7.71, 2.08, 3.42], [11.82, 10.12, 12.7], [2.17, 12.95, 4.48], [4.29, 1.64, 13.33], [2.01, 4.81, 7.89], [12.28, 8.55, 4.54]], "S": [[8.64, 8.5, 8.52], [6.27, 1.28, 0.27], [3.34, 10.78, 11.57], [12.47, 2.14, 2.36], [3.26, 8.33, 0.36], [9.94, 10.28, 11.51], [4.96, 11.69, 6.26], [0.81, 2.91, 8.1], [9.15, 8.35, 0.4], [3.88, 13.87, 3.51], [1.58, 2.34, 4.3], [9.77, 6.61, 11.18], [4.92, 11.65, 0.81], [6.45, 5.59, 5.84], [12.15, 7.95, 2.42], [6.22, 10.64, 9.29], [10.72, 13.47, 3.59], [0.63, 5.44, 2.6], [12.95, 4.33, 5.26], [2.57, 8.96, 2.2], [10.71, 13.61, 11.44], [10.5, 7.77, 5.61], [1.7, 2.7, 11.12], [2.45, 10.4, 8.06], [12.73, 10.7, 4.73], [3.14, 3.12, 0.53], [4.38, 5.96, 2.78], [3.97, 4.52, 8.85], [6.36, 8.93, 12.62], [7.54, 13.76, 8.57], [8.61, 2.74, 5.37], [1.2, 6.41, 9.22], [9.26, 10.26, 3.3], [1.83, 13.7, 6.57], [1.97, 10.71, 4.51], [8.66, 2.07, 11.49], [9.14, 2.45, 1.7], [12.0, 3.11, 10.94], [12.53, 8.01, 12.96], [12.67, 0.96, 5.97], [10.24, 1.64, 8.3], [2.53, 5.29, 5.79], [7.13, 4.78, 13.52], [7.32, 3.68, 8.62], [13.6, 0.57, 13.27], [4.37, 8.16, 5.53], [5.84, 3.18, 2.93], [0.43, 13.2, 3.02], [8.26, 5.92, 2.82], [6.39, 12.99, 11.91], [0.0, 4.3, 13.52], [4.67, 7.82, 9.55], [13.47, 0.08, 9.61], [6.17, 9.01, 2.38], [5.03, 2.62, 11.44], [7.18, 14.0, 3.48], [11.94, 8.96, 8.79], [0.2, 7.88, 5.51], [3.93, 13.71, 9.32], [10.75, 5.08, 0.31], [3.31, 5.9, 12.33], [11.5, 11.14, 0.64], [13.62, 11.14, 11.81], [9.78, 11.35, 6.63], [2.95, 13.92, 13.01], [4.91, 2.34, 6.19]]}}, "density": {"method": "The volume that VASP's r²SCAN+rVV10 gave after the learned potential's quench.", "known_error": "It was about 4% under the measured density in 32 chalcogenide glasses and films.", "g_per_cm3": 2.73}, "thermal_conductivity": {"method": "Calculated by the harmonic theory of Allen and Feldman, in r²SCAN+rVV10 without spin, by our plane-wave PAW DFT code. That relaxed the cell's atoms again at its volume, to 0.003 eV/Å, and found its force constants by perturbation theory, at 300 eV and Γ. They were interpolated to 4×4×4 wavevectors, with the long-ranged forces of the Born charges. A mode's diffusivity sums its couplings to the others by the heat flux, and we gave that sum's delta function a Gaussian's standard deviation of 0.65 meV, which is four spacings of the lower half of the modes. The modes have Bose–Einstein statistics, and the structure is frozen at every temperature. Anharmonicity, the long free paths of sound waves, any electrons' heat and a film's interfaces are left out.", "known_error": "It usually reads low, and it failed its check on changes. For about 35 chalcogenide glasses and films at room temperature, it gave a median of about 0.75 of the measured value, and 0.6 to 1.15 for eight in ten. Most bulk selenides read about 0.7, as did Ge₂Sb₂Te₅, the best-measured film, while one laboratory's films and two Te-rich glasses mostly read high. It followed the changes among bulk Ge–Ga–Se glasses, but among like tellurides it did worse than assuming none. Other temperatures are unchecked, and many such glasses soften or crystallise below 600 K.", "at_300_k_w_per_m_k": 0.232, "along_x_y_and_z_at_300_k_w_per_m_k": [0.148, 0.268, 0.281], "by_temperature_w_per_m_k": {"100 K": 0.178, "150 K": 0.203, "200 K": 0.218, "250 K": 0.227, "300 K": 0.232, "400 K": 0.238, "500 K": 0.241, "600 K": 0.243}}, "dielectric_response": {"method": "Perturbation theory in r²SCAN+rVV10 by our DFT code, on one shifted k-point, with the ions' part from the harmonic modes at Γ. One soft mode can dominate that part in a cell.", "known_error": "These weren't checked against measurements, and defect levels in a quenched cell's gap can inflate them. In 99 chalcogenide cells the electronic constant was a median 6% above that of a method in VASP, and the static one 9%.", "electronic_dielectric_constant": 4.53, "static_dielectric_constant": 6.49, "mean_born_charges_e": {"Ge": 2.5, "S": -1.25}}, "run_times": ["r²SCAN+rVV10 relaxation, perturbation theory with a field and Allen–Feldman sums in our DFT code (99 atoms): 542 s on 16 vCPUs (AMD EPYC)."]}